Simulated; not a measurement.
{"step": "CHNH* → CH* + NH*", "face": "CoSi₂(111)", "about": "Part of a network of reactions for the thermal atomic layer deposition of CoSi2 on itself. The slab was cut from the crystal at rev-vdW-DF2's lattice (a = 5.349 Å), and is 10.7 Å thick, with its lowest 50% of atoms held and Si outermost. In rev-vdW-DF2 it had the lowest surface energy of 18 endings of 9 low-index faces that aren't polar, each in its smallest cell, at chemical potentials midway between those of the film's equilibria with its two neighbouring solids. In rev-vdW-DF2's tests of this slab with Cl, CO and an adatom, a finer k-mesh than the energies' moved an energy of adsorption by up to 0.02 eV (1.6%), a wider cell (where the site was the same) by 0.01 eV (1.2%), and more held layers by 0.09 eV (7.5%), where the percentages are of those energies' mean size.", "method": "Plane-wave PAW DFT in our DFT code. rev-vdW-DF2 made the structures and vibrations, from starts that learned potentials proposed, and r²SCAN+rVV10, optB88-vdW and RPBE are single points on those structures. optB88-vdW is close kin to rev-vdW-DF2, so their agreement shows little, and RPBE has no dispersion, so it binds large fragments too weakly. A star marks what is adsorbed. Each fragment is alone in its cell on a clean face, where a film that grows is crowded and rough. Energies are electronic, with no zero-point energy unless they say so. The slab is Co36Si72, with its lowest 54 atoms held, in a cell of 1.12 nm² by 25 Å, with a dipole correction. Its k-mesh is 2×2 shifted for structures and 3×3 shifted for energies, which are extrapolated from a Gaussian smearing of 0.2 eV. Each energy had a search for lower electronic states. rev-vdW-DF2's also tested for a magnet, and the other methods have spin only where it found one. Wavenumbers are with the slab held still, so by the reduced mass the stretch of a bond to one of its atoms is too low, by up to about half where that atom is much the lighter. Reactants and products are each at their lowest found, and apart, from runs that aren't among those timed here. Atoms count as bonded within 1.22 times the sum of their covalent radii plus 0.1 Å, and hollows of different stacking aren't told apart.", "search": "The learned potential PET-MAD began 18 scans and 40 guesses with the bonds half made, and refined the lowest, which it also tried at 24 other places. Another learned potential climbed from 32 copies of the lowest tops. DFT tried 2 of the lowest paths, and a lower one may exist. Moves between sites and conformers are taken to be faster than the step. One calculator jumped between all these structures, which is the likely cause of any warning on its trajectory's energy.", "known_errors": ["Against 15 barriers of small molecules on Ru, Rh, Ir and NiAl, derived from measurements (three are those of functionals that match molecular beams, one of them RPBE), the mean absolute error was 0.41 eV (46% of the mean size) in rev-vdW-DF2, 0.50 (55%) in r²SCAN+rVV10, 0.35 (39%) in optB88-vdW and 0.16 (18%) in RPBE. On average rev-vdW-DF2 put the 7 from the gas 0.56 eV (77%) too low, the 5 splittings on the surface 0.29 eV (31%) too low and the 3 recombinations 0.28 eV (22%) too high. In rev-vdW-DF2, 29 differences between them of over 0.2 eV (0.87 on average) were 58% off, and 86% had the right sign. So rev-vdW-DF2 missed our pass mark (0.2 eV and 25%, with differences under 50% off and 85% right in sign). RPBE met it. Trends between faces are barely tested. No measured case had a halogen, a precursor or a large ligand, or was on Mo or a silicide.", "A random 162 steps were searched again on PET-MAD alone, about three times as hard and from another seed. In rev-vdW-DF2 its top was over 0.1 eV lower (about 14% of a typical barrier) in 24, and that much higher in 11. Only 10 of the lower ones were converged saddles that lead to the products, and those were at most 0.5 eV lower.", "As a test of the program alone, VASP made r²SCAN+rVV10 single points on the same structures for 1099 steps of smaller fragments without spin. Its barriers differed from our DFT code's by a mean 0.004 eV (0.6% of their mean size), and by at most 0.03."], "outcome": "The top is a saddle that was converged on DFT's forces, with a negative curvature along its mode. DFT relaxations from its two sides gave the structures before and after it. Those could stop at 0.05 eV/Å, so either may be a shelf and no true minimum.", "top_above_the_reactants_eV": {"rev-vdW-DF2": 1.43, "r²SCAN+rVV10": 1.57, "optB88-vdW": 1.38, "RPBE": 1.4, "range": "0.19 eV, 13% of their mean size (0.19 eV without RPBE)"}, "reaction_energy_eV": {"rev-vdW-DF2": 0.95, "r²SCAN+rVV10": 1.09, "optB88-vdW": 0.91, "RPBE": 0.97, "range": "0.18 eV, 18% of their mean size (0.18 eV without RPBE)", "signs": "agree"}, "rates": {"about": "By transition-state theory, at kT/h over the highest in free energy of the top and the two sides, with no tunnelling, diffusion or count of equivalent paths. Where two fragments meet, a constant is per site, and is to be multiplied by both coverages. The adsorbate's atoms vibrate harmonically on a rigid slab, with imaginary modes and those under 50 cm⁻¹ raised to that, which understates the entropy of what is loosely bound.", "°C": [200, 300, 400], "forward": {"rev-vdW-DF2_zero_point_change_to_the_top_eV": -0.11, "rev-vdW-DF2_prefactor_over_the_top_at_300_°C_per_s": "1.1e+13", "log10_rate_constant_per_s": {"rev-vdW-DF2": [-1.1, 1.5, 3.3], "r²SCAN+rVV10": [-2.6, 0.2, 2.2], "optB88-vdW": [-0.6, 1.9, 3.6], "RPBE": [-0.8, 1.7, 3.5], "range": [2.0, 1.7, 1.4], "range_without_RPBE": [2.0, 1.7, 1.4]}}, "backward": {"rev-vdW-DF2_zero_point_change_to_the_top_eV": -0.05, "rev-vdW-DF2_prefactor_over_the_top_at_300_°C_per_s": "1.0e+13", "log10_rate_constant_per_s": {"rev-vdW-DF2": [8.4, 9.3, 9.9], "r²SCAN+rVV10": [8.3, 9.2, 9.8], "optB88-vdW": [8.4, 9.3, 9.9], "RPBE": [9.0, 9.7, 10.2], "range": [0.7, 0.5, 0.4], "range_without_RPBE": [0.1, 0.1, 0.1]}}}, "in_rev-vdW-DF2": {"apart": {"CHNH*": "C to 1 Co and 1 Si; N to 1 Co and 1 Si", "CH*": "C to 2 Co and 2 Si", "NH*": "N to 1 Co and 2 Si"}, "along_the_path": {"before": {"eV_against_the_top_on_the_structures_mesh": -1.39, "parting_C1–N3_Å": 1.33, "bonded": "C to 1 Co; N to 1 Si"}, "top": {"eV_against_the_top_on_the_structures_mesh": 0.0, "parting_C1–N3_Å": 2.27, "bonded": "C to 1 Co and 1 Si; N to 1 Co and 1 Si"}, "after": {"eV_against_the_top_on_the_structures_mesh": -0.15, "parting_C1–N3_Å": 2.97, "bonded": "C to 1 Co and 1 Si; N to 1 Co and 1 Si"}}, "at_the_top": {"bonds_to_the_slab_Å": {"C1–Co(s)": [1.86], "C1–Si(s)": [1.87], "N3–Si(s)": [1.72], "N3–Co(s)": [2.01]}, "own_bonds_Å": {"C1–H2": 1.09, "N3–H4": 1.02}, "bader_charge_e": -1.86, "bader_charges_e": {"C1": -0.9, "H2": 0.08, "N3": -1.42, "H4": 0.38}, "work_function_eV": {"clean": 5.15, "with_it": 4.68}, "d_band_centre_of_the_bonded_atoms_when_clean_eV": -1.26, "largest_move_of_a_slab_atom_Å": 0.23, "wavenumbers_cm-1": "234i 252 336 437 610 638 683 731 761 850 3082 3414", "structure_Å": "C1 0.00 0.00 1.07; H2 0.09 -0.32 2.11; N3 -2.16 -0.69 1.15; H4 -2.60 -0.88 2.06; Co(s) 0.45 -0.67 -0.61; Si(s) 0.35 1.62 0.20; Co(s) -3.28 -0.51 -0.51; Si(s) -1.36 -1.79 0.09"}}, "run_times": ["a search for a fragment's poses with the learned potential PET-MAD (112 atoms): 258 s on 16 vCPUs (AMD EPYC).", "a search for a step's saddles with the learned potential PET-MAD (112 atoms): 1,153 s on 16 vCPUs (AMD EPYC).", "rev-vdW-DF2 search for a saddle and its ends in our DFT code, with the learned potential PET-MAD choosing the steps (112 atoms): 677 s on 16 vCPUs (AMD EPYC).", "rev-vdW-DF2 relaxation of a slab in our DFT code (108 atoms): 32 s on 16 vCPUs (AMD EPYC).", "rev-vdW-DF2 single point on a slab in our DFT code, with a search for lower electronic states, 3 runs (108 to 112 atoms): 21 to 456 s each on 16 vCPUs (AMD EPYC).", "r²SCAN+rVV10 single point on a slab in our DFT code, with a search for lower electronic states, 2 runs (108 to 112 atoms): 135 to 176 s each on 16 vCPUs (AMD EPYC).", "optB88-vdW single point on a slab in our DFT code, with a search for lower electronic states, 2 runs (108 to 112 atoms): 38 to 75 s each on 16 vCPUs (AMD EPYC).", "RPBE single point on a slab in our DFT code, with a search for lower electronic states, 2 runs (108 to 112 atoms): 31 to 51 s each on 16 vCPUs (AMD EPYC).", "searches for saddles and their ends with a learned potential, and not DFT (112 atoms): 20 s on one shared H100.", "rev-vdW-DF2 force constants of an adsorbate by finite differences in our DFT code (112 atoms): 532 s on 16 vCPUs (AMD EPYC)."]}